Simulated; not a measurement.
{"material": "amorphous SiO₂/largely crystalline HfO₂ with an oxide layer of 50% Nb and 50% W", "family": "dipole layers between amorphous silica and largely crystalline hafnia", "design": {"dopant": "W", "codopant": "Nb", "share": 50}, "added_cations_1e14_per_cm2": {"Nb": 3.63, "W": 3.63}, "method": "Learned potentials made this structure. NEP89 quenched the two films, and PET-MAD relaxed them, and then, with every mass set to 25 u, melted the middle of the stack at 5000 K, held it at 3200 K for 4.5 ps, cooled it to 1400 K in 9 ps and then to 100 K, and relaxed it. r²SCAN at 500 eV (PAW, Γ point, dipole correction) then relaxed it for up to 12 steps, towards 0.12 eV/Å. Atoms tagged 0 stayed where the potentials put them, and those tagged 2 moved as one body. The undoped stacks' and crystalline oxides' values were calculated beforehand in the DFT code, with the same PAW files. A threshold shift is the vacuum step of a blank, which is the same stack with a layer of HfO₂, less this stack's.", "check_against_measurements": "This method missed its check: for six elements, differences between mean shifts were 0.32 V off, where 0.25 was allowed and predicting no change gives 0.44. That supports a large change's direction, and not its size. The other quantities are unchecked. No measured shift was compared for Nb. No measured shift was compared for W.", "limits": "There is no silicon channel, gate metal or fixed charge, and the layer was put at the interface by hand. The potentials have no explicit long-range electrostatics. PET-MAD's energies favour large dipoles more than r²SCAN's do, so it probably exaggerates differences between layers. The slab's free faces can set its gap. The melt's height is fixed by an assumed volume for each oxide, which the added thickness mostly repeats.", "note": "This is one small glass. Its step scatters from glass to glass by 0.6 to 1.2 V, depending on the layer, so only the mean of many is a prediction. A state's shares are as the DFT code divides it among the atoms, and another division would give other shares.", "zero_of_the_shifts": "The blank only adds HfO₂ to HfO₂, which should shift nothing, yet its vacuum step lies 0.26 ± 0.05 V from that of the stack with no layer, for an unknown cause. So the zero of these shifts is unsure by about that much, and those from the blank were mostly more negative than the measured ones. This layer's mean shift is negative from the blank and positive from the stack with no layer, so the calculation doesn't show which way it moves a threshold.", "threshold_shift_of_all_cells_V": {"mean": -0.251, "standard_error": 0.067, "cells": 125, "mean_from_the_stack_with_no_layer": 0.015}, "r2SCAN": {"vacuum_step_hafnia_less_silica_eV": -0.661, "slab_gap_eV": 3.427, "highest_filled_state_shares": {"O": 0.95, "Si": 0.0, "Hf": 0.05, "Nb": 0.0, "W": 0.0}, "lowest_empty_state_shares": {"O": 0.39, "Si": 0.02, "Hf": 0.01, "Nb": 0.05, "W": 0.54}, "threshold_shift_V": -0.338, "largest_force_left_eV_per_angstrom": 0.372, "dopants": {"Nb": {"effective_coordination_number": 4.33, "oxygen_bond_angstrom": 1.895, "share_of_its_oxygens_on_Si": 0.32, "share_of_its_oxygens_on_Hf": 0.42}, "W": {"effective_coordination_number": 3.96, "oxygen_bond_angstrom": 1.783, "share_of_its_oxygens_on_Si": 0.29, "share_of_its_oxygens_on_Hf": 0.29}}, "Si_O_Si_bridges": 42, "oxygens_on_one_Si": 12, "O_O_bonds": 0}, "structure_from_the_learned_potentials": {"cell_angstrom": [10.5, 10.5, 31.0], "elements": "O O Si Si Si Si O Si O O O Si O O O O O O O O Si Si Si Si O O O O O O O Si O O O O O O Si O Si O O O Si Si Si Si O O Si Si Si O O O Si O O O O O O Si Si Si O O O O O O Hf O O O Hf O Hf O O Hf Hf O Hf O O O O Hf O Hf Hf O O O O O O O O O O O O O O O O Hf O O Hf Hf O Hf O O O O Hf Hf Hf O Hf Hf Hf Hf O O O O O O Hf O O O O Hf Hf O O Hf O O Nb O O O O W O O Nb Nb W O O O W O O O O Nb O O O W O O O O", "tags": "010000111110011101010010010000100010011011011011111011111011000100110000112111222221222122211122112221212111111212222112121212211211222112112121111111111111111111111111111111", "positions_angstrom": [[1.488, 1.186, 7.279], [3.778, 1.272, 10.49], [5.208, 3.607, 6.623], [2.001, 6.512, 8.844], [0.108, 1.765, 7.973], [2.524, 10.424, 7.053], [9.564, 8.759, 15.282], [8.897, 4.434, 16.088], [7.239, 10.41, 15.85], [3.762, 1.172, 13.187], [8.451, 4.952, 12.007], [10.142, 4.735, 8.273], [2.964, 9.984, 8.572], [7.282, 8.452, 10.978], [7.214, 0.606, 10.506], [6.112, 4.96, 15.946], [0.076, 7.246, 5.479], [4.857, 7.123, 17.515], [6.92, 10.474, 6.491], [5.188, 9.478, 10.107], [5.449, 0.636, 6.825], [6.545, 5.991, 6.764], [3.527, 7.325, 13.412], [3.738, 6.014, 6.488], [5.057, 3.62, 8.239], [6.736, 3.878, 10.208], [7.717, 6.801, 6.008], [5.443, 2.107, 6.146], [2.614, 6.814, 5.655], [1.752, 9.341, 6.121], [1.882, 7.256, 10.28], [5.653, 4.68, 9.302], [9.348, 0.839, 7.464], [1.266, 7.563, 7.848], [9.488, 0.742, 11.803], [9.539, 5.99, 7.453], [3.376, 6.123, 8.073], [7.536, 2.499, 12.302], [9.845, 4.633, 11.222], [9.103, 8.836, 6.594], [7.167, 3.977, 11.771], [0.232, 1.628, 9.576], [10.342, 3.314, 7.493], [7.887, 3.162, 15.768], [4.374, 4.744, 11.937], [9.23, 7.217, 6.408], [3.112, 1.836, 11.849], [6.269, 3.381, 15.766], [4.541, 5.229, 10.377], [9.344, 4.562, 9.67], [0.145, 1.694, 11.194], [4.172, 0.146, 9.45], [1.081, 7.132, 11.716], [10.324, 3.177, 11.673], [7.21, 10.452, 13.006], [0.843, 6.707, 14.761], [7.883, 0.981, 11.93], [7.96, 9.428, 8.688], [10.205, 7.746, 12.367], [5.878, 4.583, 12.519], [6.523, 4.466, 6.197], [3.907, 4.44, 6.06], [3.986, 0.092, 6.306], [6.854, 9.636, 9.904], [1.427, 7.761, 6.231], [8.323, 10.082, 7.262], [3.682, 5.794, 12.922], [2.198, 7.821, 12.675], [5.176, 6.732, 6.298], [1.083, 5.178, 8.884], [6.45, 5.825, 8.415], [5.37, 0.556, 8.445], [7.579, 1.819, 21.382], [7.599, 7.602, 13.721], [7.49, 4.249, 23.698], [5.453, 4.544, 18.421], [9.207, 9.576, 20.128], [0.501, 5.408, 19.777], [7.491, 8.03, 25.077], [0.496, 6.783, 23.496], [3.991, 4.255, 23.708], [5.741, 5.366, 23.982], [3.989, 8.033, 25.083], [5.755, 8.158, 21.608], [5.741, 0.121, 23.99], [0.491, 4.254, 23.708], [9.24, 1.484, 25.47], [5.031, 1.207, 19.648], [2.24, 1.489, 25.477], [3.99, 2.785, 25.101], [5.741, 1.486, 25.468], [0.386, 6.944, 21.295], [7.464, 7.047, 21.376], [7.383, 3.238, 19.89], [2.241, 9.181, 25.514], [2.24, 3.933, 25.521], [3.699, 5.961, 19.898], [1.528, 3.201, 21.078], [9.237, 3.929, 25.519], [0.493, 9.508, 23.698], [3.983, 1.536, 23.515], [0.466, 0.264, 19.903], [2.239, 6.739, 25.461], [9.219, 8.145, 21.656], [7.489, 1.531, 23.512], [9.259, 0.365, 21.882], [3.861, 3.444, 20.463], [5.569, 2.819, 14.378], [9.162, 5.577, 21.687], [4.155, 1.696, 21.449], [7.49, 8.399, 19.799], [3.979, 6.784, 23.497], [5.906, 9.644, 20.147], [0.492, 8.031, 25.082], [5.743, 9.177, 25.509], [2.241, 0.127, 23.995], [7.491, 9.504, 23.691], [0.25, 8.2, 19.643], [2.88, 0.372, 18.437], [3.989, 9.508, 23.698], [6.574, 5.903, 17.667], [0.49, 2.784, 25.102], [1.974, 9.36, 19.619], [9.242, 6.734, 25.45], [0.486, 1.576, 21.426], [9.241, 5.365, 23.982], [2.24, 5.371, 23.986], [3.883, 7.275, 21.41], [3.953, 8.922, 20.077], [5.744, 3.931, 25.52], [7.584, 0.41, 19.987], [2.372, 0.605, 21.764], [5.739, 6.737, 25.448], [0.492, 1.536, 23.515], [7.49, 2.782, 25.098], [9.083, 9.845, 17.991], [0.836, 1.22, 16.869], [9.239, 9.174, 25.507], [7.386, 5.777, 19.746], [9.05, 4.396, 19.894], [9.242, 0.121, 23.991], [2.165, 5.662, 21.839], [7.489, 6.778, 23.494], [5.708, 4.325, 20.343], [5.838, 2.849, 21.833], [7.422, 7.722, 16.907], [6.636, 8.659, 12.731], [0.59, 5.563, 11.661], [10.011, 2.9, 18.666], [8.516, 4.992, 17.578], [3.47, 7.528, 15.014], [4.074, 1.806, 14.918], [2.504, 5.657, 17.049], [5.733, 5.68, 21.85], [9.776, 7.149, 14.221], [4.551, 0.754, 17.859], [8.286, 9.229, 16.537], [2.752, 2.799, 15.368], [5.268, 2.344, 16.671], [4.818, 8.214, 12.956], [3.226, 7.181, 16.83], [5.567, 9.788, 18.037], [3.44, 3.412, 11.927], [8.873, 5.598, 14.961], [2.179, 3.419, 18.355], [2.297, 4.595, 20.073], [9.363, 2.886, 21.308], [10.438, 3.86, 16.084], [2.28, 8.351, 17.791], [0.748, 2.835, 17.399], [1.585, 1.348, 11.829], [2.033, 8.196, 21.414], [3.969, 0.3, 15.864], [5.692, 0.309, 21.884]]}, "structure_after_r2SCAN": {"cell_angstrom": [10.5, 10.5, 31.0], "elements": "O O Si Si Si Si O Si O O O Si O O O O O O O O Si Si Si Si O O O O O O O Si O O O O O O Si O Si O O O Si Si Si Si O O Si Si Si O O O Si O O O O O O Si Si Si O O O O O O Hf O O O Hf O Hf O O Hf Hf O Hf O O O O Hf O Hf Hf O O O O O O O O O O O O O O O O Hf O O Hf Hf O Hf O O O O Hf Hf Hf O Hf Hf Hf Hf O O O O O O Hf O O O O Hf Hf O O Hf O O Nb O O O O W O O Nb Nb W O O O W O O O O Nb O O O W O O O O", "tags": "010000111110011101010010010000100010011011011011111011111011000100110000112111222221222122211122112221212111111212222112121212211211222112112121111111111111111111111111111111", "positions_angstrom": [[1.488, 1.186, 7.279], [3.789, 1.304, 10.449], [5.208, 3.607, 6.623], [2.001, 6.512, 8.844], [0.108, 1.765, 7.973], [2.524, 10.424, 7.053], [9.748, 7.985, 15.476], [8.874, 3.938, 16.054], [7.144, 9.389, 15.377], [3.769, 0.874, 13.092], [8.552, 4.969, 12.014], [10.142, 4.735, 8.273], [2.964, 9.984, 8.572], [7.244, 8.539, 11.152], [7.231, 0.621, 10.504], [6.114, 4.419, 15.941], [0.076, 7.246, 5.479], [4.865, 6.572, 17.513], [6.92, 10.474, 6.491], [5.185, 9.48, 10.103], [5.449, 0.636, 6.825], [6.545, 5.991, 6.764], [3.619, 7.266, 13.444], [3.738, 6.014, 6.488], [5.057, 3.62, 8.239], [6.791, 3.933, 10.198], [7.717, 6.801, 6.008], [5.443, 2.107, 6.146], [2.614, 6.814, 5.655], [1.752, 9.341, 6.121], [1.919, 7.254, 10.278], [5.653, 4.68, 9.302], [9.348, 0.839, 7.464], [1.266, 7.563, 7.848], [9.542, 0.694, 11.75], [9.539, 5.99, 7.453], [3.376, 6.123, 8.073], [7.668, 2.516, 12.248], [9.928, 4.603, 11.198], [9.103, 8.836, 6.594], [7.251, 3.987, 11.757], [0.264, 1.635, 9.564], [10.342, 3.314, 7.493], [7.912, 2.644, 15.665], [4.444, 4.654, 11.989], [9.23, 7.217, 6.408], [3.159, 1.75, 11.863], [6.297, 2.856, 15.674], [4.544, 5.14, 10.416], [9.365, 4.54, 9.672], [0.188, 1.668, 11.179], [4.172, 0.146, 9.45], [1.171, 7.071, 11.744], [10.369, 3.147, 11.668], [7.32, 10.503, 13.04], [0.91, 6.023, 14.332], [7.945, 0.973, 11.914], [7.96, 9.428, 8.688], [10.275, 7.609, 12.392], [5.956, 4.511, 12.553], [6.523, 4.466, 6.197], [3.907, 4.44, 6.06], [3.986, 0.092, 6.306], [6.866, 9.626, 9.973], [1.427, 7.761, 6.231], [8.323, 10.082, 7.262], [3.77, 5.743, 12.937], [2.314, 7.788, 12.672], [5.176, 6.732, 6.298], [1.083, 5.178, 8.884], [6.45, 5.825, 8.415], [5.37, 0.556, 8.445], [7.492, 1.242, 21.38], [7.783, 7.374, 13.644], [7.396, 3.686, 23.692], [5.363, 3.914, 18.422], [9.095, 9.013, 20.085], [0.41, 4.854, 19.79], [7.397, 7.467, 25.071], [0.401, 6.22, 23.49], [3.896, 3.692, 23.702], [5.647, 4.803, 23.975], [3.895, 7.47, 25.077], [5.67, 7.609, 21.597], [5.647, -0.441, 23.984], [0.397, 3.691, 23.701], [9.146, 0.921, 25.464], [4.902, 0.669, 19.606], [2.146, 0.926, 25.471], [3.896, 2.222, 25.095], [5.647, 0.923, 25.462], [0.276, 6.393, 21.282], [7.366, 6.484, 21.369], [7.311, 2.661, 19.9], [2.147, 8.618, 25.508], [2.146, 3.371, 25.514], [3.607, 5.409, 19.882], [1.418, 2.611, 21.038], [9.143, 3.366, 25.513], [0.399, 8.945, 23.692], [3.889, 0.973, 23.508], [0.365, -0.308, 19.863], [2.145, 6.176, 25.455], [9.115, 7.595, 21.63], [7.395, 0.968, 23.506], [9.164, -0.211, 21.859], [3.765, 2.905, 20.52], [5.559, 2.41, 14.279], [9.064, 5.018, 21.684], [4.059, 1.124, 21.446], [7.386, 7.824, 19.773], [3.884, 6.221, 23.491], [5.803, 9.078, 20.114], [0.398, 7.468, 25.076], [5.649, 8.614, 25.503], [2.147, -0.436, 23.989], [7.397, 8.941, 23.685], [0.13, 7.638, 19.615], [2.822, -0.278, 18.357], [3.895, 8.945, 23.692], [6.498, 5.278, 17.703], [0.396, 2.221, 25.096], [1.877, 8.777, 19.598], [9.148, 6.171, 25.443], [0.393, 0.986, 21.415], [9.146, 4.802, 23.975], [2.146, 4.808, 23.98], [3.806, 6.713, 21.401], [3.865, 8.344, 20.062], [5.65, 3.368, 25.514], [7.478, -0.154, 19.975], [2.28, 0.029, 21.741], [5.645, 6.174, 25.442], [0.398, 0.973, 23.509], [7.396, 2.219, 25.092], [8.84, 9.334, 17.878], [0.881, 0.759, 16.839], [9.145, 8.612, 25.501], [7.294, 5.19, 19.748], [8.976, 3.814, 19.899], [9.148, -0.442, 23.984], [2.076, 5.095, 21.84], [7.395, 6.215, 23.488], [5.63, 3.737, 20.354], [5.75, 2.272, 21.827], [7.484, 7.028, 16.933], [6.783, 8.656, 13.005], [0.709, 5.493, 11.585], [9.963, 2.341, 18.655], [8.459, 4.401, 17.57], [3.439, 7.352, 15.057], [4.077, 1.377, 14.871], [2.607, 5.123, 16.671], [5.633, 5.126, 21.838], [9.82, 6.606, 14.096], [4.477, 0.203, 17.807], [8.264, 8.506, 16.426], [2.776, 2.382, 15.333], [5.343, 1.763, 16.551], [4.948, 8.164, 13.129], [3.249, 6.691, 16.782], [5.518, 9.258, 17.973], [3.538, 3.303, 12.058], [8.866, 5.139, 14.973], [2.14, 3.008, 18.318], [2.214, 4.042, 20.107], [9.286, 2.309, 21.295], [10.42, 3.372, 16.072], [2.186, 7.642, 17.859], [0.712, 2.357, 17.396], [1.619, 1.319, 11.816], [1.935, 7.624, 21.387], [3.913, -0.15, 15.785], [5.588, -0.254, 21.857]]}, "run_times": ["melt and quench of 2 cells with the learned potential PET-MAD, 64 runs (174 atoms): 2,181 to 5,642 s each on 4 vCPUs (AMD EPYC, Intel Xeon).", "r²SCAN relaxation, 128 runs (174 atoms): 111 to 949 s each on 16 vCPUs (AMD EPYC, Intel Xeon).", "HSE06 single point, 4 runs (174 atoms): 442 to 530 s each on 16 vCPUs (AMD EPYC)."]}